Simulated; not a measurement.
{"formula": "CrMo2Te6", "space_group": "C2/m", "property": "orbital make-up of the electronic states", "method": {"name": "r²SCAN+rVV10, with Löwdin's projections of the states", "program": "our DFT code", "known_error": "In our tests on 61 crystals, our DFT code and VASP agreed within 0.05 eV on a centre and 1 point on a share nine times in ten, but another choice of orbitals often changes a share by 10 to 60% of itself, and typically moves a centre by 0.1 eV, or by 0.3 for an early metal's d and 0.7 for a metal's p."}, "notes": ["Our DFT code projects the states on free atoms' orbitals, made orthogonal by Löwdin's method, and our own script averages over energy, so counts and shares are approximate.", "A shell's centre is the mean energy of the middle 80% of its filled states, over all its element's atoms, and its marks are the means around their 10% and 90% points. Its count includes its share of the bonds, so a formally empty shell has one too.", "Energies are from the Fermi level, and states are counted down to −17 eV. A shell may have gaps between its marks, so its centre is a mean and needn't be a level. Weight in a distant band can pull a mark far out, and the centre too.", "Densities of states are of both spins, and are converged to about 5%, except beside narrow peaks and in dips. Those at the Fermi level are averaged over about 0.1 eV, so beside a steep edge they take in its tail.", "The rest of the states lies in shells that aren't named, such as most elements' outer s, or in no orbital, as between the atoms. Most metals' empty p shells aren't projected on, so their neighbours' counts and shares take in part of that weight.", "These states are calculated without spin–orbit coupling, which would split Te 5p.", "The remaining notes are on the crystal's structure and ground state.", "r²SCAN+rVV10 can give a metal moments that are too large, or that the real one lacks, and can choose the wrong order."], "values": {"filled_shells": {"Cr 3d": {"electrons_per_atom": 4.9, "centre_eV": -1.97, "lower_mark_eV": -4.3, "upper_mark_eV": -0.8}, "Mo 4d": {"electrons_per_atom": 5.4, "centre_eV": -2.55, "lower_mark_eV": -6.1, "upper_mark_eV": -0.8}, "Te 5s": {"electrons_per_atom": 1.8, "centre_eV": -11.35, "lower_mark_eV": -12.4, "upper_mark_eV": -7.5}, "Te 5p": {"electrons_per_atom": 4.2, "centre_eV": -3.02, "lower_mark_eV": -5.2, "upper_mark_eV": -0.9}}, "states_at_the_fermi_level_per_eV_per_atom": 0.31, "mean_states_per_eV_per_atom_in_ranges_from_the_fermi_level": {"−1.5 to 0 eV": 0.79, "−0.3 to 0 eV": 0.35, "0 to 0.3 eV": 0.29, "0 to 1.5 eV": 0.43}, "shares_at_the_fermi_level_percent": {"Te 5p": 62, "Mo 4d": 24, "Cr 3d": 9, "Te 5s": 2, "the rest": 3}, "states_at_the_fermi_level_per_eV_per_atom_of_its_element": {"Cr 3d": 0.26, "Mo 4d": 0.34, "Te 5s": 0.008, "Te 5p": 0.29}}, "structure": {"cell": {"a": 14.702, "b": 3.544, "c": 9.223, "beta": 106.63}, "sites": [["Cr", "2a", 0, 0, 0], ["Mo", "4i", 0.3024, 0, 0.6213], ["Te", "4i", 0.0439, 0, 0.3048], ["Te", "4i", 0.3277, 0, 0.3434], ["Te", "4i", 0.3553, 0, 0.9452]], "relaxed_in": "r²SCAN+rVV10", "starting_structure": "a calculated one from the Alexandria database"}, "ground_state": {"method": "r²SCAN+rVV10", "program": "our DFT code", "energy_above_hull_meV_per_atom": 37, "magnetic_order": "antiferromagnetic"}, "notes_on_the_results": {"notes": ["Within 1.5 eV of the Fermi level the density of states, per eV and atom and averaged over about 0.1 eV, is highest (1.41) at −1.35 eV. Within 1.5 eV of the Fermi level it is lowest (0.27) at +0.30 eV."]}, "run_times": {"this_property": ["Our DFT code, r²SCAN+rVV10 single point with density of states (18 atoms, 100 k-points, 800-point k-mesh for the density of states, spin-polarised): 3.8 min on 16 vCPUs (AMD EPYC)."]}}